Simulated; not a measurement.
{"formula": "Ba6NiPt2", "space_group": "C2/m", "property": "electric field gradients and quadrupole couplings", "method": {"name": "r²SCAN+rVV10", "program": "our DFT code", "known_error": "These runs use's own PAW data, which differ from the ground state's."}, "notes": ["The gradients are for atoms at rest. Vzz is the tensor's principal value of largest size. A coupling is the size of eQVzz/h, for the isotope's tabulated quadrupole moment Q (Stone, IAEA, INDC(NDS)-0833, 2021). A site's number counts its element's sites in the structure's order.", "Spin–orbit coupling is left out, which can move the gradients at and beside Pt. In our tests it moved some heavy elements' by next to nothing, and Bi's in Bi₂Se₃ by over half.", "We haven't compared a gradient at Pt with measurement, so the known error doesn't cover it."], "caution": "Some of these results are doubtful; see the notes after them.", "values": {"sites": {"Ba1": {"Vzz_1e21_V_per_m2": 1.74, "asymmetry": 0.21, "isotope": "137Ba", "quadrupole_coupling_size_MHz": 9.94, "highest_NQR_line_MHz": 5.0}, "Ba2": {"Vzz_1e21_V_per_m2": 0.85, "asymmetry": 0.49, "isotope": "137Ba", "quadrupole_coupling_size_MHz": 4.88, "highest_NQR_line_MHz": 2.53}, "Ba3": {"Vzz_1e21_V_per_m2": -1.61, "asymmetry": 0.92, "isotope": "137Ba", "quadrupole_coupling_size_MHz": 9.18, "highest_NQR_line_MHz": 5.2}, "Ni": {"Vzz_1e21_V_per_m2": 0.36, "asymmetry": 0.89, "isotope": "61Ni", "quadrupole_coupling_size_MHz": 1.42, "highest_NQR_line_MHz": 0.796}, "Pt": {"Vzz_1e21_V_per_m2": -3.19, "asymmetry": 0.11, "Vzz_axis": "at 57° to its shortest bond (to Ba)"}}}, "structure": {"cell": {"a": 19.653, "b": 4.526, "c": 9.032, "beta": 103.02}, "sites": [["Ba", "4i", 0.1604, 0, 0.0937], ["Ba", "4i", 0.1712, 0, 0.5697], ["Ba", "4i", 0.4954, 0, 0.7665], ["Ni", "2a", 0, 0, 0], ["Pt", "4i", 0.3338, 0, 0.6686]], "relaxed_in": "r²SCAN+rVV10", "starting_structure": "a calculated one from the Alexandria database"}, "ground_state": {"method": "r²SCAN+rVV10", "program": "our DFT code", "energy_above_hull_meV_per_atom": 69, "magnetic_order": "none", "kind_of_order_is_decided_in_this_method": false}, "notes_on_the_results": {"notes": ["By Löwdin's projections in our DFT code, Pt's d orbitals hold 9.20 electrons, and dxy + dx²−y² − (dxz + dyz)/2 − dz² is −0.01, with z along the axis of Vzz. These counts move charge from anions to cations, so they compare only between sites with like neighbours, and to about 0.03 electron. A positive imbalance makes Vzz more positive, but uneven p orbitals, which aren't counted, often outweigh it.", "The gradient at Pt is what is left of large parts that cancel.", "The gradient at Ni is less sure than the known error says. In our repeats of gradients over 0.3 × 10²¹ V/m² that passed our other checks, our DFT code's and VASP's sizes differed by over a quarter at 17 of 48 sites of Ni, against 4% of the sites of most other elements.", "At Ba1, Ba2, Ba3 and Ni, a coarser mesh of k-points may change the gradient by up to a quarter, or by 0.04 × 10²¹ V/m² where it is small.", "Where the asymmetry is near 1, Vzz's sign and axis say little."]}, "run_times": {"this_property": ["Our DFT code, r²SCAN+rVV10 single point with electric field gradients (9 atoms, 972 k-points): 53 s on 16 vCPUs (Intel Xeon).", "Our DFT code, r²SCAN+rVV10 single point with electric field gradients on a coarser k-mesh as a check (9 atoms, 588 k-points): 2.0 min on 4 vCPUs (Intel Xeon).", "Our DFT code, r²SCAN+rVV10 single point (9 atoms, 270 k-points): 32 s on 16 vCPUs (AMD EPYC).", "Together these used 31 vCPU-minutes."]}}